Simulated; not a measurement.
{"film": "amorphous Ga–Zn oxide (Ga:Zn = 1:1)", "defect": "one added H", "method": "Plane-wave PAW DFT in VASP 6.6.1, with the potentials In_d, Ga_d_GW, Zn, O and H, at 450 eV, in a periodic amorphous cell of about 72 metal atoms, made self-consistent at the one k-point (¼, ¼, ¼). Each run begins with a rough one in PBEsol, which in a charged cell gives a BRMIX warning, as it starts from neutral atoms. Every run is a single point at a structure that r²SCAN relaxed in our DFT code, in a cell that a learned potential had quenched. A defect's structure is a minimum from a search about one site. It needn't be the lowest there, nor its charge the stable one. The cell has one defect for about 100 O, and a uniform background cancels any charge. Its O are matched to the perfect film's by the least movement, which also names any vacant site, and a distance from the defect is from the nearest of that site and its H. r²SCAN and LAK are meta-GGAs, and HSE06 is a screened hybrid. A shift is a core electron's binding energy, as XPS sees it, less its element's mean in the perfect cell. An initial-state shift has no hole, and is that of the depth of r²SCAN's 1s level, for the metals too. A shift with the hole comes from the cost in total energy of taking an electron from one atom's O 1s, In 3d, Ga 2p or Zn 2p shell and out of the cell, while the valence electrons relax, without spin, and the atoms and the other core electrons are held. That cost less the 1s level's depth is set against its mean over eight O, or two atoms of that metal, drawn at random from the perfect cell, and the difference is added to the initial-state shift. A defect's cell is aligned with the perfect one on the levels of the half of the atoms that lie furthest from the defect. The atoms described are any hydroxyl's O, the nearest metal to any H on metal and, where electrons are trapped, the nearby metal or pair of metals whose spheres gain most s electrons in r²SCAN. Beside an H, those must also match the metals that hold the electrons in our DFT code. If that leaves no O or no metal, the most changed one is added, which is that within 4 Å whose 1s level the defect moves most, up or down. In, Ga and Zn count as bonded to O within 2.65, 2.35 and 2.5 Å, and to H within 2.45, 2.2 and 2.25, and H to O within 1.3.", "film's_making": "The film is modelled by 8 cubic, periodic and stoichiometric cells of 162 atoms, with no surface and no hydrogen of their own. A learned potential cooled each from a melt, at 10 K/ps from 1,900 to 700 K, at no pressure. r²SCAN relaxed the cells to zero pressure, though a cube keeps a shear stress of about 1 GPa, and aged them: it put a vacancy (neutral, and +2) or a proton at each O, or a hydride beside each metal atom, relaxed, undid that and relaxed again, and kept any form that was over 0.04 eV lower with no O–O or metal–metal bond. A wider search can still find lower ones. A sputtered or ALD film isn't made so, and its structure may differ.", "known_errors": "An initial-state shift can have the wrong sign beside a defect: in our first 450 or so defects, r²SCAN's hole added 0.4 to 1.0 eV at a hydroxyl, and took 0.3 to 1.0 eV from a metal with trapped electrons, 0.2 ± 0.1 from a hydride's metal and 0.1 ± 0.2 from an O beside a vacancy. Beside a charged defect that was alone, with no free carriers, the shifts would be roughly 0.2 eV higher for each positive charge and lower for each negative one, which can be 100% of them, and that isn't added. The few drawn atoms leave the zero of the shifts with a hole unsure by about 0.04 eV, or 8% of a shift of 0.5 eV. In five defects' cells, a cutoff of 600 eV or four k-points moved r²SCAN's shifts by at most 0.01 eV, or 2% of their mean size. Between gases, such shifts were within about 5% of those of PySCF with all electrons, though each metal had only two or three gases. No larger cell was tried, and no second code has repeated a film.", "lab_check": "Against hydroxyls' measured O 1s shifts in eight crystalline hydroxides and oxyhydroxides, r²SCAN's were 14% (0.16 eV) off on average, mostly too small, which passes our bar of 25%. LAK's and HSE06's were 12% off. In amorphous InGaZnO₄, ZnGa₂O₄ and ZnAl₂O₄, seven separations of O 1s from a metal's line, less the same in that metal's own oxide, were 92% (0.23 eV) off in r²SCAN, which misses that bar, though the sources themselves scatter by 0.1 to 0.3 eV. The shifts of metal–metal bonds in GaSe and InSe had the right sign and were 33% too small, but are too few for a test. No shift at a vacancy or a hydride was checked.", "series": "XPS shifts: added H atoms in amorphous Ga–Zn oxide (Ga:Zn = 1:1)", "cell": {"name": "cell 8, site 161", "atoms_with_no_defect": "Ga36 Zn36 O90", "side_Å": 12.65, "film's_density_g/cm³": 5.17}, "charge": "−1", "hydrogen_is": "a hydroxyl", "atoms_within_4_Å_of_the_defect_or_described_below,_by_their_numbers_in_this_cell,_xyz_in_Å": "H 162: 0.00 0.00 0.00; O 103: 0.28 -0.28 -0.89; O 154: -0.56 1.42 1.22; Zn 68: 2.34 0.06 -0.95; O 161: -2.43 -0.09 -0.80; Ga 10: -2.14 1.48 0.28; Ga 11: -1.25 -0.27 -2.30; Zn 63: 0.64 -2.29 -1.18; O 115: 1.25 -0.25 2.44; O 152: 2.19 -1.81 0.09; Zn 50: 0.87 2.68 0.80; Ga 33: -0.36 0.63 2.92; O 119: 0.04 -2.72 1.75; O 87: -0.47 1.27 -2.99; Ga 28: 1.73 -2.05 1.96; O 133: 1.48 2.81 -0.99; O 144: -1.87 -0.35 2.80; O 91: -0.59 -1.95 -2.77; O 126: 3.43 0.78 0.67; Zn 38: -1.73 -2.18 2.36; O 122: -1.93 3.01 -0.75; O 120: 2.32 0.03 -2.95; Ga 12: 2.73 0.83 2.45; Zn 66: 3.87 -2.70 2.68", "about_this_form": ["A wider search in r²SCAN has since found a lower form at this site and charge.", "The perfect film here is a lower form of the cell, to which the search for this defect led, though the drawn atoms are the first form's.", "Its H is bonded as at charge +1, and metals nearby trap the two further electrons. Except in Ga-rich films with no In, such forms nearly always lie over their site's form at +1 in HSE06, even with the Fermi level at the conduction edge."], "atoms": [{"line": "O 1s of atom 103", "is": "a hydroxyl's O", "neighbours_(and_how_many_O_each_metal_has)": "Zn at 2.06 Å (5 O), Zn at 2.08 Å (4 O), Ga at 2.09 Å (5 O); H at 0.974 Å", "from_the_defect_Å": 0.97, "in_the_perfect_film": "Ga at 1.83 Å (4 O), Zn at 1.89 Å (4 O), Zn at 1.94 Å (4 O)", "moved_from_there_Å": 1.01, "initial-state_shift_in_r²SCAN_eV": 0.12, "of_which_the_change_from_the_perfect_film_eV": 0.49, "shift_with_the_hole_eV": {"r²SCAN": 0.73, "LAK": 0.83, "HSE06": 0.71}}, {"line": "Ga 2p of atom 28", "is": "a metal with a share of the trapped electrons", "neighbours": "O at 1.83, 1.92 and 1.94 Å; nearest metal Zn at 2.35 Å", "from_the_defect_Å": 3.32, "in_the_perfect_film": "O at 1.81, 1.83, 1.84 and 1.84 Å; nearest metal Zn at 2.91 Å", "moved_from_there_Å": 0.96, "s_electrons_gained_in_r²SCAN": 0.12, "initial-state_shift_in_r²SCAN_eV": -0.44, "of_which_the_change_from_the_perfect_film_eV": 0.01, "shift_with_the_hole_eV": {"r²SCAN": -0.89, "LAK": -0.91, "HSE06": -0.97}}, {"line": "Zn 2p of atom 66", "is": "a metal with a share of the trapped electrons", "neighbours": "O at 1.93, 2.10 and 2.25 Å; nearest metal Ga at 2.35 Å", "from_the_defect_Å": 5.42, "in_the_perfect_film": "O at 1.89, 1.94, 2.05 and 2.09 Å; nearest metal Ga at 2.79 Å", "moved_from_there_Å": 0.32, "s_electrons_gained_in_r²SCAN": 0.12, "initial-state_shift_in_r²SCAN_eV": 0.56, "of_which_the_change_from_the_perfect_film_eV": 0.46, "shift_with_the_hole_eV": {"r²SCAN": 0.03, "LAK": 0.01, "HSE06": -0.04}}], "other_atoms_within_4_Å": {"columns": "the atom (and its neighbours), its distance from the defect in Å, its initial-state shift in r²SCAN, and the change in that from the perfect film, in eV", "rows": ["O 154 (Ga2Zn) 1.95 -0.08 0.17", "Zn 68 (4 O) 2.52 0.42 0.12", "O 161 (Ga3) 2.56 0.60 -0.23", "Ga 10 (4 O) 2.62 0.05 0.02", "Ga 11 (5 O, was 4 O) 2.64 0.09 -0.30", "Zn 63 (5 O, was 4 O) 2.66 -0.32 -0.19", "O 115 (Ga3) 2.75 -0.11 -0.26", "O 152 (Ga2Zn2, was Ga2Zn) 2.84 -0.31 -0.23", "Zn 50 (4 O) 2.93 -0.14 -0.14", "Ga 33 (5 O) 3.01 0.09 0.04", "O 119 (Ga2Zn) 3.23 -0.48 -0.05", "O 87 (Ga2Zn) 3.28 -0.30 -0.48", "O 133 (GaZn2, was GaZn3) 3.33 -0.32 -0.63", "O 144 (GaZn2) 3.39 -0.56 0.02", "O 91 (GaZn3) 3.44 0.03 -0.52", "O 126 (GaZn3) 3.58 0.14 0.05", "Zn 38 (4 O) 3.65 -0.10 0.02", "O 122 (GaZn2) 3.65 -0.21 0.03", "O 120 (GaZn2) 3.75 -0.31 0.02", "Ga 12 (4 O) 3.76 -0.24 0.04"]}, "initial-state_shifts_in_r²SCAN_of_the_cell's_89_O_other_than_a_hydroxyl's": {"mean_change_from_the_perfect_film_of_the_12_within_4_Å_eV": -0.18, "greatest_eV": {"here": 0.95, "at_the_same_sites_in_the_perfect_film": 0.97}, "number_over_+0.8_eV": {"here": 2, "at_the_same_sites_in_the_perfect_film": 3}}, "rough_addition_to_the_shifts_beside_the_defect_if_it_were_alone,_with_no_background_or_free_carriers,_as_a_point_charge_in_the_film's_calculated_static_permittivity_eV": -0.25, "mean_seconds_for_one_hole_on_16_vCPUs,_with_the_last_two_starting_from_r²SCAN's_orbitals": {"the start in PBEsol": 227, "r²SCAN": 279, "LAK": 292, "HSE06": 2671}, "run_times": ["r²SCAN ground state, with core levels and field gradients, in VASP, 2 runs (162 to 163 atoms): 648 to 736 s each on 16 vCPUs (AMD EPYC).", "single points with a core hole in r²SCAN, then LAK, then HSE06, in VASP, 3 runs (163 atoms): 3,310 to 3,758 s each on 16 vCPUs (AMD EPYC, Intel Xeon).", "LAK ground state, with core levels and field gradients, in VASP (163 atoms): 471 s on 16 vCPUs (Intel Xeon).", "HSE06 ground state, with core levels and field gradients, in VASP (163 atoms): 2,536 s on 16 vCPUs (Intel Xeon)."]}